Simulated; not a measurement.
{"formula": "Ca2La3Sn3", "space_group": "P6_3/mcm", "property": "phonon-limited electrical resistivity", "method": {"name": "An attempt at harmonic phonons and their coupling to each spin's electrons by linear response in PBEsol, without spin–orbit coupling", "program": "dft", "known_error": "It leaves out magnons and disorder of the spins, and in our tests it gave 0.24 to 0.79 times the measured resistivities of seven magnets that are ordered at 300 K, and Fe's current a polarisation of 21%, against 77% measured in a film (arXiv:2412.20531)."}, "notes": ["It's in PBEsol since we don't run r²SCAN's linear response on magnets.", "The remaining notes are on the crystal's structure and ground state.", "r²SCAN can give a metal moments that are too large, or that the real one lacks, and can choose the wrong order."], "caution": "The crystal's structure or ground state is in some doubt; see the notes after the results.", "values": {"resistivity_300K_microohm_cm": null}, "structure": {"cell": {"a": 9.468, "c": 6.911}, "sites": [["Ca", "4d", "1/3", "2/3", 0], ["La", "6g", 0.2658, 0, 0.25], ["Sn", "6g", 0.6172, 0, 0.25]], "relaxed_in": "r²SCAN", "starting_structure": "a calculated one from the Alexandria database"}, "ground_state": {"method": "r²SCAN", "program": "dft", "energy_above_hull_meV_per_atom": 0, "magnetic_order": "ferromagnetic", "kind_of_order_is_decided_in_this_method": false}, "notes_on_the_results": {"notes": ["No value is given. Its moments change by 100% with the smearing and k-points of the linear response, so they are too fragile for it. For the linear response, the crystal was first relaxed again in PBEsol, where its volume is 4.6% smaller. The moments within its atoms' spheres are 23% below the ground state's, and its net moment is 0.74 μB per formula unit, against the ground state's 0.97.", "The remaining notes are on the crystal's structure and ground state.", "The magnetic order is undecided, since a rougher run with opposed spins, which are slight within the atomic spheres, ended near or below parallel spins and wasn't followed up."]}, "run_times": {"this_property": ["PBEsol single point (16 atoms, 36 k-points, spin-polarised): 27 s on 4 vCPUs (Intel Xeon).", "PBEsol single point (16 atoms, 216 k-points, spin-polarised): 38 s on 16 vCPUs (Intel Xeon).", "PBEsol relaxation (16 atoms, 96 k-points, spin-polarised, 6 steps): 39 s on 16 vCPUs (Intel Xeon).", "PBEsol DFPT electron–phonon coupling with its ground state and Boltzmann resistivity, out of memory (16 atoms, 4×4×4 k-mesh, 2×2×2 q-mesh, spin-polarised): 1.8 h on 60 vCPUs (Intel Xeon).", "Together these used 110 vCPU-hours."]}}